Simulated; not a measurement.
{"formula": "ZnGa12Al6", "space_group": "R-3", "property": "Bader charges", "method": {"name": "r²SCAN, with Bader's analysis of the density", "program": "our DFT code", "known_error": "In our tests on over 100 crystals, our DFT code's and VASP's mean charges of an element differed by 0.01 e in the median, and by about 0.3 e at most, in perchlorates, where our DFT code's match a calculation with all the electrons."}, "notes": ["Sites are numbered by element in the order of the structure's list, and are given only where an element's atoms differ by 0.05 e or more.", "A Bader charge is not an oxidation state: in a salt it's usually smaller, and in an alloy it also counts how the atoms share the space.", "Our own script averages the atoms' charges, and gives any maximum of the density on a bond between two like atoms of a non-metal or metalloid to those atoms.", "Electrons between the atoms, as in an electride, count as an atom's unless the density has a maximum there."], "structure": {"cell": {"a": 10.725, "c": 10.578}, "sites": [["Zn", "3a", 0, 0, 0], ["Ga", "18f", 0.0481, 0.254, 0.9351], ["Ga", "18f", 0.0553, 0.2563, 0.4416], ["Al", "18f", 0.0347, 0.1688, 0.6968]], "relaxed_in": "r²SCAN", "starting_structure": "a calculated one from the Alexandria database"}, "values": {"mean_charges_e": {"Zn": 0.04, "Ga": -0.45, "Al": 0.89}, "charges_of_unlike_sites_e": {"Ga1": -0.32, "Ga2": -0.57}, "mean_basin_volumes_Å3": {"Zn": 17.1, "Ga": 20.9, "Al": 13.9}}, "ground_state": {"method": "r²SCAN", "program": "our DFT code", "energy_above_hull_meV_per_atom": 95, "magnetic_order": "none"}, "run_times": {"this_property": ["Our DFT code, r²SCAN single point with Bader charges (19 atoms, 275 k-points): 14 s on 16 vCPUs (AMD EPYC)."]}}